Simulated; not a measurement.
{"formula": "Nb2Au2Al", "space_group": "Cmmm", "property": "orbital make-up of the electronic states", "method": {"name": "r²SCAN, with Löwdin's projections of the states", "program": "our DFT code", "known_error": "In our tests on 61 crystals, our DFT code and VASP agreed within 0.05 eV on a centre and 1 point on a share nine times in ten, but another choice of orbitals often changes a share by 10 to 60% of itself, and typically moves a centre by 0.1 eV, or by 0.3 for an early metal's d and 0.7 for a metal's p."}, "notes": ["Our DFT code projects the states on free atoms' orbitals, made orthogonal by Löwdin's method, and our own script averages over energy, so counts and shares are approximate.", "A shell's centre is the mean energy of the middle 80% of its filled states, over all its element's atoms, and its marks are the means around their 10% and 90% points. Its count includes its share of the bonds, so a formally empty shell has one too.", "Energies are from the Fermi level, and states are counted down to −12 eV, or −17 for Nb 4d and Al 3p. A shell may have gaps between its marks, so its centre is a mean and needn't be a level. Weight in a distant band can pull a mark far out, and the centre too.", "Densities of states are of both spins, and are converged to about 5%, except beside narrow peaks and in dips. Those at the Fermi level are averaged over about 0.1 eV, so beside a steep edge they take in its tail.", "The rest of the states lies in shells that aren't named, such as most elements' outer s, or in no orbital, as between the atoms. Most metals' empty p shells aren't projected on, so their neighbours' counts and shares take in part of that weight.", "These states are calculated without spin–orbit coupling, which would split Au 5d."], "structure": {"cell": {"a": 4.509, "b": 13.195, "c": 2.875}, "sites": [["Nb", "4i", 0, 0.1035, 0], ["Au", "4j", 0, 0.3079, 0.5], ["Al", "2c", 0.5, 0, 0.5]], "relaxed_in": "r²SCAN", "starting_structure": "a calculated one from the Alexandria database"}, "values": {"filled_shells": {"Nb 4d": {"electrons_per_atom": 4.3, "centre_eV": -2.07, "lower_mark_eV": -5.8, "upper_mark_eV": -0.4}, "Au 5d": {"electrons_per_atom": 9.5, "centre_eV": -5.37, "lower_mark_eV": -6.8, "upper_mark_eV": -3.3}, "Al 3p": {"electrons_per_atom": 2.3, "centre_eV": -3.42, "lower_mark_eV": -7.1, "upper_mark_eV": -0.8}}, "states_at_the_fermi_level_per_eV_per_atom": 0.72, "mean_states_per_eV_per_atom_in_ranges_from_the_fermi_level": {"−1.5 to 0 eV": 0.73, "−0.3 to 0 eV": 0.68, "0 to 0.3 eV": 0.55, "0 to 1.5 eV": 0.48}, "shares_at_the_fermi_level_percent": {"Nb 4d": 64, "Al 3p": 10, "Au 5d": 9, "the rest": 17}, "states_at_the_fermi_level_per_eV_per_atom_of_its_element": {"Nb 4d": 1.14, "Au 5d": 0.17, "Al 3p": 0.36}}, "ground_state": {"method": "r²SCAN", "program": "our DFT code", "energy_above_hull_meV_per_atom": 39, "magnetic_order": "none"}, "notes_on_the_results": {"notes": ["Within 1.5 eV of the Fermi level the density of states, per eV and atom and averaged over about 0.1 eV, is highest (0.84) at −0.80 eV. Within 1.5 eV of the Fermi level it is lowest (0.27) at +1.10 eV."]}, "run_times": {"this_property": ["Our DFT code, r²SCAN single point with density of states (5 atoms, 768 k-points, 5,175-point k-mesh for the density of states): 14 s on 16 vCPUs (AMD EPYC)."]}}